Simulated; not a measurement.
{"subject": "A step of wet etching: the Sc–O bond of Sc(OH)₂(H₂O)–OSi(OH)₃, attacked in water by H₃O⁺ (hydrolysis), with 3 further water molecules", "context": "The cluster is a free molecule that stands for one site of a silicate of Sc, with no lattice to hold it. A metal starts with at most four neighbours here, fewer than it has in many solids, and so may react far more easily than its film. Its levels include its uptake of water, which is taken to be fast, so they aren't like for like with a nonmetal's. It can take up only the case's own few waters, which it shares with any second metal, so it may still have too few. The etchant is met in acid baths. Clusters and etchants are crossed systematically, so this needn't be a workable etch, and one step's rate isn't a film's etch rate.", "cluster_smiles": "O[Si](O)(O)[O:2][Sc:1]([OH])([OH])<-[OH2]", "etchant_smiles": "[OH3+:3]", "numbered_atoms": "1 is the centre, 2 leaves it, and 3 or an atom like it attacks. Protons on N, O, S and halogens are free to move, so the names are of the starting forms.", "total_charge": 1, "method": {"search": "A learned potential (OrbMol-v2), with a correction for the solvent that we fitted to DFT, searched at random for the complexes, intermediates and saddles, with protons passing directly or by way of the other molecules. It kept only paths on which the named etchant breaks the named bond, though a water may bind the centre too, and which leave the cluster's other bonds whole. So an attack by another of the molecules, on another bond or on a capping group may be faster. It also left out structures with a further bridge to a metal, which can be much lower. Most of that search ran on a quicker network that we taught to copy the potential, which then refined the lowest. A second search tried more of the waters on each metal, and other ways of sharing them and their protons, at the minima and saddles of the likelier paths, and a third did so again at those that then seemed to decide the barrier. DFT converged those that seemed clearly lower, and ωB97M-V chose among them. B3LYP-D4 binds each of a metal's ligands about 10 kJ/mol more weakly than ωB97M-V. That, and its liking for H₃O⁺, were then allowed for in choosing those forms, the paths and the side wells. All structures are closed shells, so no path by way of radicals, or of the solid's own electrons and holes, was searched.", "structures_and_vibrations": "B3LYP-D4 in PySCF, in a C-PCM continuum of water with SMD's radii (but at least 2 Å for metals), then converged the lowest candidates, followed each saddle downhill to both its ends by relaxations in short steps, and gave the vibrations, by differences of its forces. Its basis is def2-SVP on H to F, and def2-TZVP on heavier atoms without the main groups' f functions, with diffuse functions on N, chalcogens and halogens. Every structure, vibration and energy here is from DFT or beyond. ", "energies": "Final energies are single points by PySCF, in the def2-TZVPD basis with density fitting, in SMD's continuum of water at 25 °C, with SMD18's radii for Br and I and at least 2 Å for each metal. Elements past Kr have def2's scalar-relativistic core potentials, and there is no other relativity, no spin–orbit coupling and no counterpoise correction. The second continuum is C-PCM, with 1.2 times the van der Waals radii (1.32 Å for H, and at least 2.4 Å for metals) and no surface tensions. The values in a vacuum are on the same structures. There most ions with two or more negative charges don't bind their last electrons, which only the basis holds in. CCSD(T) is a composite estimate of its basis limit in a vacuum, with ωB97M-V's solvation energy added: Hartree–Fock in quadruple zeta, MP2's correlation extrapolated from triple and quadruple zeta (both by PySCF), and Psi4's DLPNO-CCSD(T) less its local MP2 in triple zeta, with its normal cut-offs, but for a tight one on pairs and looser ones on triples. The bases are jun-cc-pV(n+d)Z for H, B to F and Al to Cl, cc-pwCVnZ for the d block, and aug-cc-pwCVnZ less its highest diffuse shell for the heavier p block, with core potentials from Cu on. The d block's outer cores and the heavier p block's d shells are correlated, and other cores are frozen. On 14 small reactions of ours, the local approximation was 0.014 eV (0.6% of their mean size) from canonical CCSD(T) on average, and at most 0.04 eV (3%), and bound every complex a little too weakly.", "charges_and_bond_orders": "Charges, Wiberg's bond orders (both in intrinsic atomic orbitals) and frontier levels are ωB97M-V's in SMD. Atoms are numbered by their lines in that point's own structure, and angles are in degrees.", "free_energies": "A free energy adds to each method's energy the zero-point and thermal terms of a rigid rotor and harmonic oscillator, with Grimme's free-rotor entropy for soft modes, at 1 mol/L. Each state is the lowest arrangement that was found for it, with no symmetry number or entropy of conformers, so values are for one bond. Changes of conformer and of hydrogen bonds, the moves of protons away from an intermediate's centre or within the reactants' and products' complexes, and a metal's uptake of water are all taken to be fast.", "barriers_and_rates": "The barrier is the largest rise in free energy along the path, from the separate reactants, their complex, or any intermediate that is reached before that rise's top. B3LYP-D4, with estimated thermal terms, judges which minima off the path are so reached. But where such a minimum seemed deep enough to raise the barrier, and its way in lay within about 30 kJ/mol of that top, ωB97M-V at 25 °C settles it for all methods. Every method's barrier is along the path that is lowest by ωB97M-V, which needn't be its own lowest. Rates are Eyring's, with no tunnelling or recrossing. The continuum is that of pure water at 25 °C at every temperature, which is a rough stand-in for a hot or concentrated bath, and its own entropy is counted in the energy. Bringing molecules together costs a gas's entropy here, so a barrier from the separate reactants probably grows too fast with temperature, by roughly 15 kJ/mol in 100 K, and these rates give no reliable activation energy."}, "known_errors": "These calculations missed their check against measurements, in every method. On 31 measured rates of molecules in water, ωB97M-V's barriers are 13 kJ/mol (17%) off on average, which is over a hundredfold in rate. It orders 49 of 53 clearly different pairs of molecules' rates rightly, but its differences are about as far off as the measured ones are large. Against 19 etch rates of Si, Ge and their compounds, each taken as one site's barrier, it's 27 kJ/mol (30%) off, and orders only 16 of 21 clear pairs rightly, so it doesn't predict selectivities. Its 22 activation energies are 30 kJ/mol (51%) too low on average. No molecule tested an oxidation, fluoride's attack on Si, or any bond of Si or Ge but Si–O, and nothing tested HfO₂, ZrO₂, a low-k film or any III–V compound but AlN. For metals, ωB97M-V's barriers are 15 kJ/mol (29%) too low on average for eight exchanges on dissolved Al and Ga. Against nine etch rates of metals' oxides they are 44 (54%) too low, and order only 8 of 14 clear pairs rightly. Water's own path also runs in such a bath, so a barrier above water's doesn't mean that this etchant slows the step. In our own tests, three new searches in place of the one, with an earlier and less thorough way of following them up, moved 102 barriers by 4 kJ/mol (6%) on average, 13 of them by over 10, and by at most 26. Converging and vibrating the structures again in a triple-zeta basis on every atom moved 21 smaller cases' barriers by 1.2 kJ/mol (1.4%) on average, and by at most 4. The forces leave out the grid's response. Adding it, on a finer grid, moved 34 structures' free energies by 0.3 kJ/mol on average (0.4% of a typical barrier), and by at most 3.", "separate_reactants": {"about": "The zero of every level is the cluster alone at 1 mol/L, and the etchant together with its waters at 1 mol/L, each in the continuum. Its metal has taken up no more water there, so the other levels include any that it then binds.", "cluster": {"centre": "Sc6", "centre's_charge": 1.48, "centre's_neighbours": [{"atoms": "Sc6–O5", "group": "O(Si), which leaves", "length_ang": 1.986, "bond_order": 0.64, "charge": -1.02, "hydrogen_bonds_accepted": 0}, {"atoms": "Sc6–O7", "group": "OH", "length_ang": 1.944, "bond_order": 0.8, "charge": -0.92, "hydrogen_bonds_accepted": 0, "angle_from_the_leaving_atom": 112}, {"atoms": "Sc6–O8", "group": "OH", "length_ang": 1.941, "bond_order": 0.8, "charge": -0.92, "hydrogen_bonds_accepted": 0, "angle_from_the_leaving_atom": 113}, {"atoms": "Sc6–O9", "group": "OH₂", "length_ang": 2.166, "bond_order": 0.34, "charge": -0.72, "hydrogen_bonds_accepted": 0, "angle_from_the_leaving_atom": 92}], "highest_filled_eV": -10.788, "lowest_empty_eV": 0.459}, "etchant_with_its_waters": {"molecules": "H₃O⁺ + 3 H₂O", "highest_filled_eV": -12.24, "imaginary_modes_counted_as_real_per_cm": ["30i"]}}, "mechanism": "hydrolysis, in which the metal's uptake of water isn't counted as a step of its own", "lowest_path_found": [{"point": "the reactants' complex", "molecules": "ScSiH₁₂O₉⁺ + 2 H₂O", "free_energy_at_25_C_kJ_per_mol": {"ωB97M-V": -82.5, "PBE0-D3(BJ)": -68.6, "r²SCAN-D4": -75.9, "LC-ωPBE-D3(BJ)": -71.1, "ωB97M-V in C-PCM": -99.5}, "energy_without_thermal_terms_by_ωB97M-V_kJ_per_mol": -169.6, "centre": "Sc6", "centre's_charge": 1.37, "centre's_neighbours": [{"atoms": "Sc6–O5", "group": "O(Si), which leaves", "length_ang": 1.988, "bond_order": 0.66, "charge": -0.99, "hydrogen_bonds_accepted": 0}, {"atoms": "Sc6–O7", "group": "OH₂", "length_ang": 2.207, "bond_order": 0.33, "charge": -0.72, "hydrogen_bonds_accepted": 0, "angle_from_the_leaving_atom": 94}, {"atoms": "Sc6–O8", "group": "OH", "length_ang": 1.949, "bond_order": 0.84, "charge": -0.88, "hydrogen_bonds_accepted": 0, "angle_from_the_leaving_atom": 102}, {"atoms": "Sc6–O9", "group": "OH₂", "length_ang": 2.254, "bond_order": 0.29, "charge": -0.7, "hydrogen_bonds_accepted": 0, "angle_from_the_leaving_atom": 170}, {"atoms": "Sc6–O10", "group": "OH₂", "length_ang": 2.209, "bond_order": 0.33, "charge": -0.72, "hydrogen_bonds_accepted": 0, "angle_from_the_leaving_atom": 90}, {"atoms": "Sc6–O13", "group": "OH₂", "length_ang": 2.267, "bond_order": 0.27, "charge": -0.75, "hydrogen_bonds_accepted": 0, "angle_from_the_leaving_atom": 92}]}, {"point": "saddle 1", "what": "Between the two ends of its descents, Sc6–O5 breaks.", "unstable_mode_per_cm": "89i", "that_mode_mostly_changes": ["O5–Sc6"], "free_energy_at_25_C_kJ_per_mol": {"ωB97M-V": -23.5, "PBE0-D3(BJ)": -20.4, "r²SCAN-D4": -26.2, "LC-ωPBE-D3(BJ)": -17.2, "ωB97M-V in C-PCM": -35.0}, "energy_without_thermal_terms_by_ωB97M-V_kJ_per_mol": -109.6, "centre": "Sc6", "centre's_charge": 1.43, "centre's_neighbours": [{"atoms": "Sc6–O5", "group": "OH(Si), which leaves", "length_ang": 3.053, "bond_order": 0.06, "charge": -0.89, "hydrogen_bonds_accepted": 1}, {"atoms": "Sc6–O7", "group": "OH₂", "length_ang": 2.193, "bond_order": 0.34, "charge": -0.71, "hydrogen_bonds_accepted": 0, "angle_from_the_leaving_atom": 79}, {"atoms": "Sc6–O8", "group": "OH", "length_ang": 1.914, "bond_order": 0.92, "charge": -0.85, "hydrogen_bonds_accepted": 0, "angle_from_the_leaving_atom": 162}, {"atoms": "Sc6–O9", "group": "OH₂", "length_ang": 2.228, "bond_order": 0.29, "charge": -0.72, "hydrogen_bonds_accepted": 0, "angle_from_the_leaving_atom": 59}, {"atoms": "Sc6–O10", "group": "OH", "length_ang": 1.984, "bond_order": 0.68, "charge": -0.87, "hydrogen_bonds_accepted": 1, "angle_from_the_leaving_atom": 84}, {"atoms": "Sc6–O13", "group": "OH₂", "length_ang": 2.176, "bond_order": 0.35, "charge": -0.72, "hydrogen_bonds_accepted": 0, "angle_from_the_leaving_atom": 80}]}, {"point": "the products' complex", "molecules": "ScH₁₀O₆⁺ + SiH₄O₄ + H₂O", "free_energy_at_25_C_kJ_per_mol": {"ωB97M-V": -65.3, "PBE0-D3(BJ)": -53.6, "r²SCAN-D4": -61.6, "LC-ωPBE-D3(BJ)": -56.6, "ωB97M-V in C-PCM": -78.9}, "energy_without_thermal_terms_by_ωB97M-V_kJ_per_mol": -141.9, "centre": "Sc6", "centre's_charge": 1.41, "centre's_neighbours": [{"atoms": "Sc6–O5", "group": "OH(Si), which leaves", "length_ang": 3.953, "bond_order": 0, "charge": -0.96, "hydrogen_bonds_accepted": 0}, {"atoms": "Sc6–O7", "group": "OH₂", "length_ang": 2.2, "bond_order": 0.34, "charge": -0.71, "hydrogen_bonds_accepted": 0}, {"atoms": "Sc6–O8", "group": "OH", "length_ang": 1.989, "bond_order": 0.69, "charge": -0.86, "hydrogen_bonds_accepted": 1}, {"atoms": "Sc6–O9", "group": "OH₂", "length_ang": 2.241, "bond_order": 0.3, "charge": -0.72, "hydrogen_bonds_accepted": 0}, {"atoms": "Sc6–O10", "group": "OH₂", "length_ang": 2.23, "bond_order": 0.31, "charge": -0.72, "hydrogen_bonds_accepted": 0}, {"atoms": "Sc6–O12", "group": "OH", "length_ang": 1.982, "bond_order": 0.71, "charge": -0.86, "hydrogen_bonds_accepted": 1}, {"atoms": "Sc6–O13", "group": "OH₂", "length_ang": 2.217, "bond_order": 0.32, "charge": -0.7, "hydrogen_bonds_accepted": 0}]}], "barrier": {"at_25_C_kJ_per_mol": {"ωB97M-V": 59.0, "PBE0-D3(BJ)": 48.1, "r²SCAN-D4": 49.7, "LC-ωPBE-D3(BJ)": 53.9, "ωB97M-V in C-PCM": 64.5}, "range_over_the_methods_kJ_per_mol": 16.4, "that_range_as_percent_of_ωB97M-V's_barrier": 28, "by_ωB97M-V_it_runs": "from the reactants' complex to saddle 1", "its_parts_by_ωB97M-V_kJ_per_mol": {"energy_in_a_vacuum": 56.6, "the_continuum": 3.4, "zero_point_energy": -5.0, "thermal_enthalpy": -4.0, "minus_T_times_entropy": 8.0}, "the_same_rise_by_the_structures'_B3LYP-D4_kJ_per_mol": 52.3}, "rates": [{"celsius": 25, "barrier_by_ωB97M-V_kJ_per_mol": 59.0, "log10_of_the_rate_per_second_with_1_mol_per_L_of_etchant": {"ωB97M-V": 2.5, "PBE0-D3(BJ)": 4.4, "r²SCAN-D4": 4.1, "LC-ωPBE-D3(BJ)": 3.4, "ωB97M-V in C-PCM": 1.5}}, {"celsius": 80, "barrier_by_ωB97M-V_kJ_per_mol": 60.6, "log10_of_the_rate_per_second_with_1_mol_per_L_of_etchant": {"ωB97M-V": 3.9, "PBE0-D3(BJ)": 5.5, "r²SCAN-D4": 5.3, "LC-ωPBE-D3(BJ)": 4.7, "ωB97M-V in C-PCM": 3.1}}, {"celsius": 160, "barrier_by_ωB97M-V_kJ_per_mol": 63.0, "log10_of_the_rate_per_second_with_1_mol_per_L_of_etchant": {"ωB97M-V": 5.4, "PBE0-D3(BJ)": 6.7, "r²SCAN-D4": 6.5, "LC-ωPBE-D3(BJ)": 6.0, "ωB97M-V in C-PCM": 4.7}}], "net_reaction": {"about": "That bond's reaction with the neutral reagent, between separate molecules in the continuum with no explicit water, each at 1 mol/L but for water, which is pure. Against eight measured equilibria, ωB97M-V's net reactions are 28 kJ/mol (109%) too favourable for the four in which HF replaces a borate's OH, and 6 (47%) off on average for the rest.", "smiles": "O + O[Si](O)(O)[O][Sc]([OH])([OH])<-[OH2] >> O[Si](O)(O)O + [OH][Sc]([OH])([OH])<-[OH2]", "free_energy_at_25_C_kJ_per_mol": {"ωB97M-V": 18.2, "PBE0-D3(BJ)": 20.3, "r²SCAN-D4": 18.1, "LC-ωPBE-D3(BJ)": 20.1, "CCSD(T)": 21.9, "ωB97M-V in C-PCM": 23.1}, "energy_without_thermal_terms_by_ωB97M-V_kJ_per_mol": 45.7}, "starts_in_the_search": 12592, "series": ["M(OH)₂(H₂O)–OSi(OH)₃, in which what changes is the element M", "Sc(OH)₂(H₂O)–OSi(OH)₃ with each etchant"], "structures_ang": {"the separate cluster": ["O -0.132 0.197 2.012", "Si 0.941 1.092 1.107", "O 0.708 2.700 1.350", "O 2.470 0.918 1.681", "O 0.716 0.595 -0.393", "Sc -0.360 -0.673 -1.479", "O 0.755 -2.048 -2.282", "O -1.607 0.225 -2.665", "O -1.371 -1.436 0.277", "H -0.171 0.307 2.974", "H -0.132 3.085 1.061", "H 2.876 0.041 1.634", "H 0.630 -2.492 -3.133", "H -1.900 -0.051 -3.544", "H -2.337 -1.528 0.316", "H -1.086 -0.931 1.083"], "the reactants' complex": ["O -2.420 2.480 -1.714", "Si -1.455 1.759 -0.592", "O -2.491 1.342 0.630", "O -0.335 2.862 -0.056", "O -0.677 0.468 -1.079", "Sc 0.477 -1.137 -0.865", "O -1.134 -2.387 -0.021", "O 0.381 -1.927 -2.644", "O 1.917 -2.780 -0.310", "O 2.261 0.128 -1.175", "O 1.964 1.774 0.923", "O -1.818 -0.870 2.080", "O 0.827 -0.699 1.331", "H -2.002 2.885 -2.488", "H -3.086 2.013 0.997", "H -0.634 3.747 0.202", "H -1.567 -1.970 0.770", "H 0.746 -2.759 -2.972", "H 2.478 -2.687 0.476", "H 2.472 -3.187 -0.994", "H -1.845 -2.660 -0.622", "H 2.349 0.812 -0.460", "H 3.123 -0.312 -1.248", "H 1.189 2.316 0.640", "H 2.579 2.370 1.375", "H -2.335 -1.043 2.880", "H -2.180 -0.046 1.673", "H 1.237 0.191 1.432", "H -0.020 -0.682 1.832"], "saddle 1": ["O 1.493 0.566 -2.479", "Si 1.766 1.174 -0.999", "O 3.318 1.680 -0.920", "O 0.853 2.488 -0.612", "O 1.343 0.105 0.166", "Sc -1.483 -0.021 1.314", "O -1.258 2.141 1.019", "O -2.958 0.010 2.533", "O 0.295 0.178 2.641", "O -2.016 -0.179 -0.591", "O -0.491 -1.229 -2.447", "O 0.928 -2.445 -0.528", "O -0.968 -2.135 1.311", "H 0.738 -0.076 -2.586", "H 4.014 1.129 -1.311", "H 1.003 3.333 -1.062", "H -0.504 2.388 0.421", "H -3.914 0.053 2.395", "H 1.030 0.267 1.995", "H 0.340 0.954 3.223", "H -1.170 2.693 1.812", "H 1.335 -0.863 -0.060", "H -2.544 0.525 -0.996", "H -1.148 -0.843 -1.783", "H -1.000 -1.528 -3.214", "H 1.549 -3.168 -0.701", "H 0.460 -2.238 -1.376", "H -0.765 -2.561 2.159", "H -0.244 -2.398 0.677"], "the products' complex": ["O -3.241 -0.774 -4.061", "Si -2.255 -0.537 -2.780", "O -2.488 1.010 -2.344", "O -0.657 -0.784 -3.185", "O -2.563 -1.616 -1.606", "Sc 0.043 0.259 0.701", "O 1.051 -0.587 -1.063", "O -0.795 1.648 -0.450", "O 1.340 -1.197 1.805", "O 1.784 1.600 1.079", "O 3.470 0.239 2.726", "O -1.464 -1.029 0.700", "O -0.584 1.044 2.677", "H -3.289 -1.656 -4.459", "H -1.864 1.331 -1.614", "H -0.293 -0.249 -3.908", "H 0.496 -0.695 -1.879", "H -0.318 2.453 -0.700", "H 2.141 -0.841 2.259", "H 0.919 -1.819 2.419", "H 1.528 -1.423 -0.942", "H 2.519 1.256 1.642", "H 2.191 2.066 0.332", "H 4.371 -0.004 2.457", "H 3.541 0.508 3.656", "H -2.159 -1.438 -0.696", "H -1.637 -1.699 1.376", "H -0.261 1.915 2.959", "H -1.529 1.020 2.901"]}, "run_times": ["search by a learned potential (OrbMol-v2) plus a model of solvation (29 atoms): 694 s on 32 vCPUs (Intel Xeon).", "convergence of saddles, with the descents to their ends, by B3LYP-D4 in C-PCM water, in PySCF (29 atoms): 699 s on 16 vCPUs (AMD EPYC).", "relaxation of the lowest candidates by B3LYP-D4 in C-PCM water, in PySCF, 2 runs (29 atoms): 416 to 608 s each on 16 vCPUs (AMD EPYC).", "search by a learned potential (OrbMol-v2) plus a model of solvation, 5 runs (13 to 29 atoms): 116 to 1,125 s each on 16 vCPUs (AMD EPYC, Intel Xeon).", "vibrations by B3LYP-D4 in C-PCM water, in PySCF, 3 runs (29 atoms): 774 to 1,589 s each on 32 vCPUs (AMD EPYC).", "def2-TZVPD single points in PySCF, in four functionals in SMD water, and in ωB97M-V also in C-PCM and a vacuum, 3 runs (29 atoms): 888 to 957 s each on 8 vCPUs (AMD EPYC, Intel Xeon).", "relaxation of the lowest candidates by B3LYP-D4 in C-PCM water, in PySCF (16 atoms): 270 s on 8 vCPUs (Intel Xeon).", "vibrations by B3LYP-D4 in C-PCM water, in PySCF (16 atoms): 265 s on 16 vCPUs (Intel Xeon).", "relaxation of the lowest candidates by B3LYP-D4 in C-PCM water, in PySCF, 4 runs (3 to 13 atoms): 17 to 136 s each on 4 vCPUs (AMD EPYC).", "vibrations by B3LYP-D4 in C-PCM water, in PySCF, 4 runs (3 to 13 atoms): 7 to 149 s each on 4 vCPUs (AMD EPYC, Intel Xeon).", "search by a learned potential (OrbMol-v2) plus a model of solvation, 3 runs (3 to 10 atoms): 10 to 258 s each on 4 vCPUs (AMD EPYC).", "def2-TZVPD single points in PySCF, in four functionals in SMD water, and in ωB97M-V also in C-PCM and a vacuum, 5 runs (3 to 16 atoms): 18 to 438 s each on 4 vCPUs (AMD EPYC, Intel Xeon)."]}